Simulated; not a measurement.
{"formula": "Ca2(SO4)2·H2O", "space_group": "C2", "property": "relaxed structure and formation energy", "method": {"name": "r²SCAN", "program": "dft", "known_error": "On oxides and halides in our tests, it missed measured formation enthalpies by 0.07 eV per atom and volumes by 1% on average. Its competing phases and elements may have used any of our builds. Put on one zero, their energies agreed within 0.13 meV per atom in nine of ten, but about one magnetic run in fifty ended in another state."}, "notes": ["The hull is built from a list of measured and predicted phases of these elements, in the same method. Most of those were relaxed by a learned potential and then loosely by DFT, which in a few left the potential's cell as it was.", "A label such as Ca1 counts that element's sites, in the structure's order.", "The formation energy is relative to fcc Ca, H₂ molecules, orthorhombic S₈ and O₂ molecules.", "The gap in r²SCAN is typically 20 to 30% too narrow, by our tests."], "values": {"formation_energy_eV_per_atom": -2.113, "energy_above_hull_meV_per_atom": 9, "cohesive_energy_eV_per_atom": 4.8, "band_gap_eV": 6.67, "gap_is_direct": true, "least_direct_gap_eV": 6.67, "density_g_per_cm3": 2.75, "volume_Å3_per_atom": 11.68, "magnetic_order": "none", "dimensions_of_bonding": 3, "is_polar": true, "nearest_neighbours_Å": {"H–O": 0.96, "S–O": 1.47, "Ca–O": 2.34}, "neighbours": {"Ca1": "9 O at 2.37 to 2.69 Å", "Ca2 and Ca4": "8 O at 2.35 to 2.63 Å", "Ca3": "9 O (8 at 2.34 to 2.63 and 1 at 2.94 Å)", "H1 and H3": "1 O at 0.96 to 0.97 Å, facing 1 O at 2.00 to 2.21 Å (O–H···O 142 to 169°)", "H2": "1 O at 0.97 Å, facing 1 O at 2.00 Å (O–H···O 171°)", "S1, S2 and S3": "4 O at 1.47 to 1.50 Å", "O1 and O10": "2 H at 0.96 to 0.97 Å (106° apart) and 1 Ca at 2.34 to 2.37 Å", "O2, O3, O4, O5, O7, O8, O9, O11, O12, O13 and O14": "1 S at 1.47 to 1.50 Å and 2 Ca at 2.35 to 2.69 Å", "O6": "1 S at 1.47 Å and 2 Ca at 2.41 and 2.94 Å"}, "shortest_distances_of_other_pairs_Å": {"Ca–S": 3.1}, "lowest_mixture_of_other_formulas": [{"formula": "CaSO4", "space_group": "Cmcm", "share_of_atoms": 0.8, "formation_energy_eV_per_atom": -2.392, "structure_is_from": "the Materials Project"}, {"formula": "H2O", "space_group": "Cmc2_1", "share_of_atoms": 0.2, "formation_energy_eV_per_atom": -1.045, "structure_is_from": "the Materials Project"}], "energy_above_that_mixture_meV_per_atom": 9}, "measured": ["Measured at an unlisted temperature: a = 17.513 Å, b = 6.927 Å, c = 12.032 Å and β = 133.66° (Bezou et al., Journal of Solid State Chemistry, 1995; COD 9012209). The relaxed volume is 0.5% smaller. In the measured cell, the relaxed fractional coordinates put the farthest atom 0.54 Å from its measured place.", "The calculation began from the structure of COD 2105042 (Schmidt et al., Acta Crystallographica B, 2011, doi:10.1107/S0108768111041759).", "Measured: density 2.71 g/cm³ (bassanite, from X-ray cell).", "Measured: density 2.731 g/cm³ (bassanite, from X-ray cell).", "Measured: volume 11.73 Å³/atom (diffraction)."], "structure": {"cell": {"a": 17.467, "b": 6.92, "c": 12.016, "beta": 133.63}, "sites": [["Ca", "2a", 0, 0, 0], ["Ca", "2b", 0, 0.5063, 0.5], ["Ca", "4c", 0.1622, 0.1624, 0.8789], ["Ca", "4c", 0.1645, 0.7088, 0.4004], ["H", "4c", 0.0283, 0.4259, 0.9716], ["H", "4c", 0.2363, 0.8764, 0.7885], ["H", "4c", 0.1752, 0.0159, 0.6497], ["S", "4c", 0.0795, 0.6703, 0.8544], ["S", "4c", 0.0862, 0.1907, 0.3626], ["S", "4c", 0.2473, 0.5053, 0.748], ["O", "2a", 0, 0.342, 0], ["O", "4c", 0.0113, 0.6754, 0.6851], ["O", "4c", 0.0089, 0.7161, 0.8788], ["O", "4c", 0.0127, 0.11, 0.2056], ["O", "4c", 0.0218, 0.2451, 0.3952], ["O", "4c", 0.1279, 0.4794, 0.9197], ["O", "4c", 0.1476, 0.3553, 0.3801], ["O", "4c", 0.1653, 0.8145, 0.9303], ["O", "4c", 0.1658, 0.0404, 0.4747], ["O", "4c", 0.1925, 0.9911, 0.7441], ["O", "4c", 0.1704, 0.3893, 0.7341], ["O", "4c", 0.1791, 0.8809, 0.2421], ["O", "4c", 0.1875, 0.127, 0.1122], ["O", "4c", 0.1836, 0.6282, 0.6085]], "relaxed_in": "r²SCAN", "before_relaxation": {"source": "a measured one from the Crystallography Open Database", "space_group": "C2", "cell": {"a": 17.437, "b": 6.929, "c": 12.034, "beta": 133.38}, "sites": [["Ca", "2a", 0, 0, 0], ["Ca", "2b", 0, 0.5036, 0.5], ["Ca", "4c", 0.1639, 0.164, 0.8828], ["Ca", "4c", 0.165, 0.7091, 0.4013], ["H", "4c", 0.017, 0.405, 0.984], ["H", "4c", 0.185, 0.902, 0.719], ["H", "4c", 0.198, 0.033, 0.697], ["S", "4c", 0.0794, 0.6712, 0.8549], ["S", "4c", 0.0863, 0.193, 0.3625], ["S", "4c", 0.2483, 0.5021, 0.7496], ["O", "2a", 0, 0.3451, 0], ["O", "4c", 0.012, 0.6717, 0.6886], ["O", "4c", 0.0122, 0.7182, 0.8826], ["O", "4c", 0.0134, 0.1173, 0.2082], ["O", "4c", 0.0272, 0.2447, 0.4023], ["O", "4c", 0.129, 0.4863, 0.9232], ["O", "4c", 0.1466, 0.3575, 0.3781], ["O", "4c", 0.1651, 0.8146, 0.9266], ["O", "4c", 0.1659, 0.0431, 0.4709], ["O", "4c", 0.1689, 0.9957, 0.7197], ["O", "4c", 0.172, 0.384, 0.7364], ["O", "4c", 0.1808, 0.8776, 0.2459], ["O", "4c", 0.183, 0.1191, 0.1058], ["O", "4c", 0.1829, 0.6299, 0.6091]]}}, "notes_on_the_results": {"notes": ["DFT reaches this structure both by itself and after a learned potential has taken the relaxation's first steps. No distortion of lower symmetry was looked for, except any that an order of spins or orbitals brings, so the crystal may be unstable against one.", "Through their 9 O, Ca1 and Ca3 each share edges with 4 Ca and 2 S, and corners with 4 S. Through their 8 O, Ca2 and Ca4 each share edges with 4 Ca and 2 S, and corners with 4 S. Through its 4 O, each S shares edges with 2 Ca, and corners with 4 Ca.", "Another structure of this formula, one from the Materials Project in space group P3_1, lies 7 meV per atom above the crystal.", "No moments survive from a start with parallel spins.", "The band gap is direct, at Γ. The valence bands are as high at the zone-boundary point k = (0.5, 0.5, −0.5), to within 0.01 eV. Here k is in the reciprocal axes of the conventional cell."]}, "run_times": {"relaxation_and_ground_state": ["The learned potential PET-MAD, first guess at the structure, which DFT may not use (45 atoms): 46 s on 4 vCPUs (AMD EPYC).", "r²SCAN single point, 3 runs (45 atoms): from 16 s to 39 s (both of those: 24 k-points, spin-polarised) on 16 vCPUs, summing to 76 s.", "r²SCAN relaxation, 2 runs (45 atoms): 25 s (18 k-points, 9 steps) and 69 s (24 k-points, 7 steps) on 16 vCPUs.", "r²SCAN single point with band energies, 2 runs (45 atoms, 24 k-points): 22 s (bands at 22 k-points) and 34 s (bands at 47 k-points) on 16 vCPUs (AMD EPYC).", "Together these used 63 vCPU-minutes."]}}